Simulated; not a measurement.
{"formula": "TaV2Ge6", "space_group": "C222", "property": "magnetic moments under pressure", "method": {"name": "r²SCAN, from cells of slightly less and more volume with the shape and atoms relaxed, at 0 K", "program": "dft", "known_error": "In our tests of r²SCAN on three strongly magnetic metals, the net moment's fall with pressure was within 12% of the measured one in two of them, but three times too small in YFe₂, and in 29 crystals whose d ln m/d ln V was 1 or more, another meta-GGA found no magnetic order in half, and typically differed by a factor of two in the rest."}, "notes": ["The values leave out spin–orbit coupling."], "caution": "The crystal's structure or ground state is in some doubt; see the notes after the results.", "values": {"log_moment_slope_with_log_volume": 6.67, "hydrostatic_bulk_modulus_GPa": 148}, "structure": {"cell": {"a": 4.87, "b": 8.374, "c": 6.633}, "sites": [["Ta", "2a", 0, 0, 0], ["V", "4k", 0.25, 0.25, 0.6697], ["Ge", "4g", 0, 0.3348, 0], ["Ge", "8l", 0.2447, 0.4144, 0.339]], "relaxed_in": "r²SCAN", "starting_structure": "a calculated one from the Alexandria database"}, "ground_state": {"method": "r²SCAN", "program": "dft", "energy_above_hull_meV_per_atom": 92, "magnetic_order": "ferromagnetic", "kind_of_order_is_decided_in_this_method": false}, "notes_on_the_results": {"notes": ["With 2% less and more volume (steps of 0.02 in ln V), and the shape and atoms relaxed, in the same magnetic order, the pressure changes by +3.09 and −2.81 GPa, which is a bulk modulus of 148 GPa. Each 1% of volume changes a by 0.37%, b by 0.37% and c by 0.26%.", "The integral of the spin density's size, which is 0.14 μB per atom, changes by −13.40% when squeezed and by +13.30% when stretched, so d ln m/d ln V is 6.67. The net moment changes by −0.095 and +0.087 μB per formula unit.", "The remaining notes are on the crystal's structure and ground state.", "The magnetic order is undecided, since the lowest states are too close to rank with confidence. DFT often gives a metal weak moments that the real one lacks, so this one's may not be real."]}, "run_times": {"this_property": ["r²SCAN relaxation in a fixed cell, 6 runs (9 atoms, 600 k-points, spin-polarised): from 33 s (2 steps) to 54 s (4 steps) on 16 vCPUs (AMD EPYC), summing to 4.3 min."]}}